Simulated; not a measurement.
{"formula": "Sc6SiP2S3", "space_group": "C2/m", "property": "plasma frequency and Fermi velocity", "method": {"name": "r²SCAN", "program": "The DFT code and BoltzTraP2 26.3.1", "known_error": "In our tests on 28 metals, its plasma frequencies missed the measured ones by 13% in the median and were mostly too high, most of all in the magnets Fe and FeSn, at 1.7 and 2.6 times the measured."}, "notes": ["BoltzTraP2 interpolated the bands from 770 irreducible k-points. The sums over the Fermi surface are at 300 K, without spin–orbit coupling. The plasma frequency is Drude's, unscreened. All electrons are taken to have one mean free path λ, which isn't calculated. Correlations that make electrons heavier are left out."], "structure": {"cell": {"a": 16.373, "b": 3.735, "c": 7.519, "beta": 103.65}, "sites": [["Sc", "4i", 0.1655, 0, 0.0882], ["Sc", "4i", 0.1696, 0, 0.5777], ["Sc", "4i", 0.4989, 0, 0.7512], ["Si", "2a", 0, 0, 0], ["P", "4i", 0.3332, 0, 0.6662], ["S", "2c", 0, 0, 0.5], ["S", "4i", 0.3325, 0, 0.1681]], "relaxed_in": "r²SCAN", "starting_structure": "a calculated one from the Alexandria database"}, "values": {"plasma_frequency_eV": 4.28, "rms_fermi_velocity_1e5_m_per_s": 6.82, "resistivity_times_mean_free_path_1e-16_ohm_m2": 18.7, "lowest_plasma_frequency_eV": 4.07, "highest_plasma_frequency_eV": 4.43, "resistivity_times_mean_free_path_along_best_axis_1e-16_ohm_m2": 17.4, "resistivity_times_mean_free_path_along_worst_axis_1e-16_ohm_m2": 20.5}, "ground_state": {"method": "r²SCAN", "program": "dft", "energy_above_hull_meV_per_atom": 20, "magnetic_order": "none"}, "notes_on_the_results": {"notes": ["The plasma frequency is 4.43 eV along b, 4.35 at 18° from [101] and 4.07 at 24° from [10−1], with a root mean square of 4.28. On their own k-mesh, these sums have 0.28 states per eV and atom at the Fermi level.", "The resistivity times λ is 17.4 × 10⁻¹⁶ Ω m² along b, 18.6 at 28° from the normal to the ab plane and 20.5 at 7° from [10−1], with a harmonic mean of 18.7."]}, "run_times": {"this_property": ["r²SCAN single point with band energies, 5 runs (12 atoms, 240 k-points): from 10 s (bands at 112 k-points) to 25 s (bands at 770 k-points) on 16 vCPUs (AMD EPYC), summing to 84 s.", "BoltzTraP2, band interpolation and Boltzmann transport, 3 runs (12 atoms, 5 bands): from 4 s (112 irreducible k-points) to 6 s (770 irreducible k-points) on 4 vCPUs (AMD EPYC), summing to 14 s.", "Together these used 23 vCPU-minutes."]}}